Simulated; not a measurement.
{"formula": "Sr3Sb2Te2S4", "space_group": "R-3m", "property": "band gap under pressure", "method": {"name": "r²SCAN+rVV10, from cells of slightly less and more volume with the shape and atoms relaxed, at 0 K", "program": "dft", "known_error": "In our tests of r²SCAN on nine mostly stiff crystals without moments, the gap's dE/d ln V was on average 1.0 eV from the measured one and its dE/dP 7 meV per GPa, though a soft crystal's error per GPa can be many times that."}, "notes": ["Its molecules, chains or layers are only weakly bound to one another, so the modulus, and any slope per GPa, is rough.", "The slopes leave out spin–orbit coupling, which can change them.", "The remaining notes are on the crystal's structure and ground state.", "Without spin–orbit coupling, a narrow gap in r²SCAN+rVV10 of a compound of Sb, Te, Hg or Tl can be too wide as well as too narrow.", "With spin–orbit coupling a gap in r²SCAN+rVV10 is usually too narrow, so it needn't be nearer the real one than the gap without."], "caution": "Some of these results are doubtful; see the notes after them.", "values": {"gap_slope_with_pressure_meV_per_GPa": null, "gap_slope_with_log_volume_eV": null, "least_direct_gap_slope_with_log_volume_eV": null, "hydrostatic_bulk_modulus_GPa": 37.9}, "structure": {"cell": {"a": 4.218, "c": 61.342}, "sites": [["Sr", "3a", 0, 0, 0], ["Sr", "6c", 0, 0, 0.2763], ["Sb", "6c", 0, 0, 0.4463], ["Te", "6c", 0, 0, 0.1925], ["S", "6c", 0, 0, 0.0849], ["S", "6c", 0, 0, 0.3618]], "relaxed_in": "r²SCAN+rVV10", "starting_structure": "a calculated one, made by putting other elements into a structure from the Materials Project or the Crystallography Open Database and relaxing it with the learned potential PET-OMat"}, "ground_state": {"method": "r²SCAN+rVV10", "program": "dft", "energy_above_hull_meV_per_atom": 35, "band_gap_eV": 1.02, "band_gap_with_spin_orbit_eV": 0.82, "magnetic_order": "none"}, "notes_on_the_results": {"notes": ["With 2% less and more volume (steps of 0.02 in ln V), and the shape and atoms relaxed, the pressure changes by +0.84 and −0.67 GPa, which is a bulk modulus of 37.9 GPa. Each 1% of volume changes a by 0.22% and c by 0.55%.", "The r²SCAN+rVV10 gap changes by −50 meV when squeezed and by +60 meV when stretched. Those make no single slope. The squeezed side alone gives a dE/d ln V of 2.49 eV and the stretched side 3.01, and neither counts as a result.", "The least direct gap changes by −50 meV when squeezed and by +60 meV when stretched. Those make no single slope. The squeezed side alone gives a dE/d ln V of 2.49 eV and the stretched side 3.01, and neither counts as a result."]}, "run_times": {"this_property": ["r²SCAN+rVV10 relaxation in a fixed cell, 7 runs (11 atoms, 169 k-points): from 10 s (3 steps) to 18 s (4 steps) on 16 vCPUs (AMD EPYC), summing to 96 s.", "r²SCAN+rVV10 single point with band energies, 3 runs (11 atoms, bands at 15 k-points): from 9 s (49 k-points) to 11 s (100 k-points) on 4 vCPUs (AMD EPYC), summing to 29 s.", "Together these used 28 vCPU-minutes."]}}